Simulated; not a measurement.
{"formula": "Ca3Rh2In2", "space_group": "Pbcm", "property": "relaxed structure and formation energy", "method": {"name": "r²SCAN", "program": "dft", "known_error": "On alloys and other crystals with few anions or none in our tests, it missed measured formation enthalpies by 0.05 eV per atom and volumes by 1.5% on average. Its competing phases and elements may have used any of our builds. Put on one zero, their energies agreed within 0.13 meV per atom in nine of ten, but about one magnetic run in fifty ended in another state."}, "notes": ["A learned potential took the relaxation's first steps, and DFT finished it. No distortion of lower symmetry was looked for, except any that an order of spins or orbitals brings, so the crystal may be unstable against one.", "The hull is built from a list of measured and predicted phases of these elements, in the same method. Most of those were relaxed by a learned potential and then loosely by DFT, which in a few left the potential's cell as it was.", "In our tests the cohesive energies of 22 transition metals missed by 0.4 eV per atom on average, and a compound carries its elements' errors in proportion.", "The states at the Fermi level are averaged over about 0.1 eV.", "A label such as Ca1 counts that element's sites, in the structure's order.", "The formation energy is relative to fcc Ca, fcc Rh and tetragonal In.", "Our list of phases has no other structure of this formula, so none was compared."], "structure": {"cell": {"a": 5.898, "b": 8.106, "c": 14.313}, "sites": [["Ca", "4d", 0.1183, 0.2401, 0.25], ["Ca", "8e", 0.3488, 0.5999, 0.0919], ["Rh", "8e", 0.1453, 0.5353, 0.5923], ["In", "4c", 0.125, 0.25, 0], ["In", "4d", 0.3679, 0.8974, 0.25]], "relaxed_in": "r²SCAN", "before_relaxation": {"source": "a calculated one from the Alexandria database", "space_group": "Pbcm", "cell": {"a": 5.91, "b": 8.118, "c": 14.453}, "sites": [["Ca", "4d", 0.1144, 0.238, 0.25], ["Ca", "8e", 0.3481, 0.5999, 0.0916], ["Rh", "8e", 0.1468, 0.5369, 0.5934], ["In", "4c", 0.1305, 0.25, 0], ["In", "4d", 0.3751, 0.8952, 0.25]]}}, "values": {"formation_energy_eV_per_atom": -0.577, "energy_above_hull_meV_per_atom": 0, "cohesive_energy_eV_per_atom": 3.71, "band_gap_eV": 0.0, "states_at_fermi_level_per_eV_per_atom": 0.52, "unenhanced_sommerfeld_coefficient_mJ_per_K2_per_mol_of_atoms": 1.23, "density_g_per_cm3": 5.39, "volume_Å3_per_atom": 24.44, "magnetic_order": "none", "dimensions_of_bonding": 3, "is_polar": false, "nearest_neighbours_Å": {"Rh–In": 2.67, "Ca–Rh": 2.94, "Ca–In": 3.14}, "neighbours": {"Ca1": "5 In (2 at 3.14, 1 at 3.29 and 2 at 3.58 Å), 4 Rh (2 at 3.18 and 2 at 3.29 Å) and 6 Ca (2 at 3.74, 2 at 3.93 and 2 at 4.04 Å)", "Ca2": "4 Rh at 2.94 to 3.19 Å, 5 In at 3.26 to 3.58 Å and 5 Ca at 3.57 to 4.04 Å", "Rh": "3 In (2 at 2.67 and 1 at 2.70 Å), 6 Ca at 2.94 to 3.29 Å and 1 Rh at 3.20 Å", "In1": "4 Rh (2 at 2.67 and 2 at 2.70 Å) and 8 Ca (2 at 3.32, 2 at 3.39 and 4 at 3.58 Å)", "In2": "2 Rh at 2.67 Å (116° apart) and 7 Ca at 3.14 to 3.31 Å"}, "lowest_mixture_of_other_formulas": [{"formula": "Ca2Rh2In", "space_group": "Immm", "share_of_atoms": 0.714, "formation_energy_eV_per_atom": -0.573, "structure_is_from": "OQMD"}, {"formula": "CaIn", "space_group": "I4/mmm", "share_of_atoms": 0.286, "formation_energy_eV_per_atom": -0.586, "structure_is_from": "the Materials Project"}], "energy_above_that_mixture_meV_per_atom": 0}, "notes_on_the_results": {"notes": ["The relaxed crystal is itself among the listed phases, one from Alexandria.", "No lower state came from starting with parallel or opposed spins."]}, "run_times": {"relaxation_and_ground_state": ["The learned potential PET-MAD, first guess at the structure, which DFT may not use (28 atoms): 13 s on 4 vCPUs (Intel Xeon).", "r²SCAN single point (28 atoms, 18 k-points, spin-polarised): 51 s on 4 vCPUs (AMD EPYC).", "r²SCAN single point, 12 runs: from 14 s (28 atoms, 60 k-points, light settings) to 74 s (28 atoms, 60 k-points, spin-polarised, light settings) on 16 vCPUs (Intel Xeon), summing to 9.1 min.", "r²SCAN relaxation (28 atoms, 60 k-points, 5 steps): 39 s on 16 vCPUs (Intel Xeon).", "r²SCAN single point with band energies (28 atoms, 105 k-points, bands at 90 k-points): 87 s on 16 vCPUs (Intel Xeon).", "Together these used 3.0 vCPU-hours."]}}